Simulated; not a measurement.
{"step": "O2* → 2 O*", "face": "PtSi(011)", "about": "Part of a network of reactions for the thermal atomic layer deposition of PtSi on itself. The slab was cut from the crystal at rev-vdW-DF2's lattice (a = 5.657, b = 3.626, c = 5.967 Å), and is 8.2 Å thick, with its lowest 50% of atoms held and Si outermost. In rev-vdW-DF2 it had the lowest surface energy of 37 endings of 9 low-index faces that aren't polar, each in its smallest cell, at chemical potentials midway between those of the film's equilibria with its two neighbouring solids. In rev-vdW-DF2's tests of this slab with Cl, CO and an adatom, a finer k-mesh than the energies' moved an energy of adsorption by up to 0.02 eV (1.4%), and more held layers by 0.11 eV (9.7%), where the percentages are of those energies' mean size.", "method": "Plane-wave PAW DFT in our DFT code. rev-vdW-DF2 made the structures and vibrations, from starts that learned potentials proposed, and r²SCAN+rVV10, optB88-vdW and RPBE are single points on those structures. optB88-vdW is close kin to rev-vdW-DF2, so their agreement shows little, and RPBE has no dispersion, so it binds large fragments too weakly. A star marks what is adsorbed. Each fragment is alone in its cell on a clean face, where a film that grows is crowded and rough. Energies are electronic, with no zero-point energy unless they say so. The slab is Pt48Si48, with its lowest 48 atoms held, in a cell of 1.58 nm² by 22.5 Å, with a dipole correction. Its k-mesh is 2×2 shifted for structures and 2×2 shifted for energies, which are extrapolated from a Gaussian smearing of 0.2 eV. Each energy had a search for lower electronic states. rev-vdW-DF2's also tested for a magnet, and the other methods have spin only where it found one. Wavenumbers are with the slab held still, so by the reduced mass the stretch of a bond to one of its atoms is too low, by up to about half where that atom is much the lighter. Reactants and products are each at their lowest found, and apart, from runs that aren't among those timed here. For a metal complex that any cycle doses, a whole silane, H2, O2, O3 and N2O, that is only among the forms in which it lands from the gas. Free molecules and solids were relaxed in rev-vdW-DF2 too, in cells and meshes of their own, and each method has one cutoff for them and the slab. Atoms count as bonded within 1.22 times the sum of their covalent radii plus 0.1 Å, and hollows of different stacking aren't told apart.", "search": "The learned potential PET-MAD began 18 scans and 40 guesses with the bonds half made, and refined the lowest, which it also tried at 24 other places. Another learned potential climbed from 32 copies of the lowest tops. DFT tried 2 of the lowest paths, and a lower one may exist. Moves between sites and conformers are taken to be faster than the step. One calculator jumped between all these structures, which is the likely cause of any warning on its trajectory's energy.", "known_errors": ["Against 15 barriers of small molecules on Ru, Rh, Ir and NiAl, derived from measurements (three are those of functionals that match molecular beams, one of them RPBE), the mean absolute error was 0.41 eV (46% of the mean size) in rev-vdW-DF2, 0.50 (55%) in r²SCAN+rVV10, 0.35 (39%) in optB88-vdW and 0.16 (18%) in RPBE. On average rev-vdW-DF2 put the 7 from the gas 0.56 eV (77%) too low, the 5 splittings on the surface 0.29 eV (31%) too low and the 3 recombinations 0.28 eV (22%) too high. In rev-vdW-DF2, 29 differences between them of over 0.2 eV (0.87 on average) were 58% off, and 86% had the right sign. So rev-vdW-DF2 missed our pass mark (0.2 eV and 25%, with differences under 50% off and 85% right in sign). RPBE met it. Trends between faces are barely tested. No measured case had a halogen, a precursor or a large ligand, or was on Mo or a silicide.", "A random 162 steps were searched again on PET-MAD alone, about three times as hard and from another seed. In rev-vdW-DF2 its top was over 0.1 eV lower (about 14% of a typical barrier) in 24, and that much higher in 11. Only 10 of the lower ones were converged saddles that lead to the products, and those were at most 0.5 eV lower.", "As a test of the program alone, VASP made r²SCAN+rVV10 single points on the same structures for 1099 steps of smaller fragments without spin. Its barriers differed from our DFT code's by a mean 0.004 eV (0.6% of their mean size), and by at most 0.03."], "outcome": "On the lowest proposed path DFT found no saddle, and its start relaxed straight to the products. The top is no stationary point: DFT relaxed it with its reacting coordinates held where PET-MAD's path was highest, and with springs on any other bond within the adsorbate that was about to part.", "top_above_the_free_molecule_eV": {"rev-vdW-DF2": -2.75, "r²SCAN+rVV10": -2.77, "optB88-vdW": -2.84, "RPBE": -2.18, "range": "0.66 eV, 25% of their mean size (0.09 eV without RPBE)", "signs": "agree"}, "rates": {"about": "By transition-state theory, at kT/h over the highest in free energy of the top and the two sides, with no tunnelling, diffusion or count of equivalent paths. Where two fragments meet, a constant is per site, and is to be multiplied by both coverages. The adsorbate's atoms vibrate harmonically on a rigid slab, with imaginary modes and those under 50 cm⁻¹ raised to that, which understates the entropy of what is loosely bound.", "°C": [200, 300, 400], "backward": {"rev-vdW-DF2_zero_point_change_to_the_top_eV": -0.06, "rev-vdW-DF2_prefactor_over_the_top_at_300_°C_per_s": "6.1e+13", "log10_rate_constant_per_s": {"rev-vdW-DF2": [-16.7, -11.3, -7.5], "r²SCAN+rVV10": [-20.0, -14.0, -9.8], "optB88-vdW": [-18.1, -12.5, -8.5], "RPBE": [-15.8, -10.5, -6.9], "range": [4.2, 3.5, 2.9], "range_without_RPBE": [3.3, 2.7, 2.3]}}}, "in_rev-vdW-DF2": {"apart": {"O*": "O to 2 Si"}, "along_the_path": {"top": {"eV_against_the_top_on_the_structures_mesh": 0.0, "parting_O1–O2_Å": 1.62, "bonded": "O to 1 Si (×2)"}, "after": {"eV_against_the_top_on_the_structures_mesh": -2.5, "parting_O1–O2_Å": 4.06, "bonded": "O to 1 Si (×2)"}}, "at_the_top": {"bonds_to_the_slab_Å": {"O1–Si(s)": [1.68], "O2–Si(s)": [1.68]}, "own_bonds_Å": {"O1–O2": 1.62}, "bader_charge_e": -1.77, "bader_charges_e": {"O1": -0.89, "O2": -0.89}, "work_function_eV": {"clean": 5.07, "with_it": 5.44}, "largest_move_of_a_slab_atom_Å": 0.3, "wavenumbers_cm-1": "507i 48 132 255 546 604", "structure_Å": "O1 0.00 0.00 1.50; O2 1.31 0.95 1.50; Si(s) -0.38 -0.68 0.01; Si(s) 1.71 1.62 0.01"}}, "notes": ["O2* has no energy, as it relaxed to 2 O*.", "Another path has a saddle in rev-vdW-DF2, at +0.63 eV from this top."], "doubts": ["Some of these results are doubtful; see the notes after them."], "notes_on_the_results": {"doubts": ["O* moves an atom of the slab by 1.6 Å, so it doesn't simply lie on the face as that was cut.", "On PET-MAD the molecule broke as it landed in 16 of 40 tries, so it probably also has a faster way to split than this one."]}, "run_times": ["a search for a fragment's poses with the learned potential PET-MAD (98 atoms): 343 s on 16 vCPUs (AMD EPYC).", "a search for a step's saddles with the learned potential PET-MAD (98 atoms): 865 s on 16 vCPUs (AMD EPYC).", "rev-vdW-DF2 search for a saddle and its ends in our DFT code, with the learned potential PET-MAD choosing the steps (98 atoms): 5,452 s on 16 vCPUs (Intel Xeon).", "rev-vdW-DF2 relaxation of a slab in our DFT code (96 atoms): 43 s on 16 vCPUs (AMD EPYC).", "rev-vdW-DF2 single point on a slab in our DFT code, with a search for lower electronic states, 3 runs (96 to 98 atoms): 43 to 395 s each on 16 vCPUs (AMD EPYC).", "r²SCAN+rVV10 single point on a slab in our DFT code, with a search for lower electronic states, 2 runs (96 to 98 atoms): 124 to 204 s each on 16 vCPUs (AMD EPYC).", "optB88-vdW single point on a slab in our DFT code, with a search for lower electronic states, 2 runs (96 to 98 atoms): 54 to 111 s each on 16 vCPUs (AMD EPYC, Intel Xeon).", "RPBE single point on a slab in our DFT code, with a search for lower electronic states, 2 runs (96 to 98 atoms): 36 to 114 s each on 16 vCPUs (AMD EPYC, Intel Xeon).", "searches for saddles and their ends with a learned potential, and not DFT (98 atoms): 28 s on one shared H100.", "rev-vdW-DF2 force constants of an adsorbate by finite differences in our DFT code (98 atoms): 225 s on 16 vCPUs (AMD EPYC)."]}